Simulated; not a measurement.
{"formula": "NiPtTeO6", "space_group": "P4_2nm", "property": "altermagnetism and spin splitting", "method": {"name": "r²SCAN+U (U = 2.4 eV on Ni)", "program": "dft", "known_error": "Its classing of a given order agreed with a second analysis for all 137 antiferromagnets in our tests, so it is as sure as the calculated order and structure."}, "notes": ["These values belong to the calculated collinear order, which may well not be the real one, and another order would have others.", "In the calculated order, spins are opposed in half of the Ni–Ni pairs at 4.59 Å and in half at 5.65 Å. The real crystal's pattern can be another.", "The values leave out spin–orbit coupling.", "The remaining notes are on the crystal's structure and ground state.", "In our tests on oxides of divalent Mn or Ni, the gap in r²SCAN with a U was mostly too narrow, by up to 1.8 eV.", "r²SCAN+U can choose the wrong magnetic order, or give one to a crystal that really has none."], "structure": {"cell": {"a": 4.589, "c": 9.258}, "sites": [["Ni", "2a", 0, 0, 0], ["Pt", "2a", 0, 0, 0.3331], ["Te", "2a", 0, 0, 0.6684], ["O", "4c", 0.1898, 0.1898, 0.5045], ["O", "4c", 0.192, 0.192, 0.8293], ["O", "4c", 0.1992, 0.1992, 0.1665]], "relaxed_in": "r²SCAN+U (U = 2.4 eV on Ni)", "starting_structure": "a calculated one from the Alexandria database"}, "values": {"is_altermagnet": false, "largest_spin_moment_within_a_sphere_μB": 1.68, "best_other_order_less_best_altermagnet_meV_per_magnetic_atom": -6.2}, "ground_state": {"method": "r²SCAN+U", "program": "dft", "energy_above_hull_meV_per_atom": 0, "magnetic_order": "antiferromagnetic"}, "notes_on_the_results": {"notes": ["It isn't an altermagnet, since a translation takes one spin's atoms to the other's, which makes the two spins' bands the same at every k-point. Of the orders that were searched, the best altermagnet lies 6.2 meV per Ni higher. That compares the best order of each sort on the structure and k-points of the search's rougher runs, and so leaves out what each gains by relaxing."]}}